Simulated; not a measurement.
{"material": "Al0.67Sc0.33N with Ti on 12.5% of the cation sites and compensating vacancies on 4.17% of the cation sites, stress-free", "series": ["Wurtzites with 6 Ti on cation sites and 2 cation vacancies, in a cell of 48 formula units, stress-free: the host changes", "Al0.67Sc0.33N with 6 X on cation sites and 2 cation vacancies, in a cell of 48 formula units, stress-free: the element X changes", "Al0.67Sc0.33N with 3n Ti on cation sites and n cation vacancies, in a cell of 48 formula units, stress-free: the number n changes"], "method": "Plane-wave PAW DFT in our DFT code, with static nuclei, in a neutral periodic cell of 48 formula units, Al24Sc16Ti6N48. Structures were searched with the learned potential PET-MAD, which also proposed the steps, and relaxed on r²SCAN+rVV10's forces at the k-point (¼, ¼, ¼). Values in r²SCAN, PBEsol and LDA are each relaxed again in that functional, on its own lattice, and HSE06's are single points on the r²SCAN+rVV10 structures. Energies, gaps and charges are taken on four k-points that include Γ, after a search for lower electronic states, which also tries spin in the main method, and in the others if the gap is narrow. A gap is between the last filled and the first empty level there, a defect's included. The smooth cutoff is centred at 570 eV, or 510 eV in HSE06. The cell's size and c/a are free, and it keeps its hexagonal shape. The cations are in one fixed quasi-random arrangement. Coordinations are Hoppe's effective ones, with their weighted bond lengths. The dopants' and vacancies' sites aren't searched again in the reversed state, so it can differ in energy. Uniform reversal is a climbing elastic band on which the columns of atoms along c are held in step. The atoms are otherwise free. A barrier is its top over the starting state. That top wasn't tested for a second unstable direction, so a lower way may lie beside it. The polarisation is half the charge that a reversal moves along c, by Berry phases. Those phases, and the images' and the reversed state's energies, are at (¼, ¼, ¼). The steepest slope is the field along c at which the band's own path would run downhill throughout. Nothing is relaxed in a field, so it only estimates the intrinsic coercive field. Real films switch by nuclei and moving walls, at lower fields. The free path holds no atoms, and its barrier depends on the cell's size. It was searched with PET-MAD, on which its way between the saddles rests. The other methods have only the saddle that is highest in the main one.", "known_errors": ["The checks against measurements give mean differences, for r²SCAN+rVV10 unless another method is named. Our marks were set beforehand. A value's is in brackets, and changes between compositions or stresses have to be within 50% of their size, with 80% going the right way.", "The polarisation, against the remanent one of AlScN, AlBN, AlYN, AlGdN, GaScN and ZnMgO films: 7% off on 15 values (mark 10%); the changes are 37% off; 6 of 6 go the right way. This met our marks.", "The steepest slope of a uniform reversal's energy against its polarisation, in stress-free cells, against alloy films' coercive fields: 4.0 times as large on 9 values (mark 50%). This missed our marks. In clamped AlScN it's 6 times. Films switch by nuclei and moving walls.", "That slope's relative changes, against those of coercive fields: the changes are 39% off; 12 of 14 go the right way. This met our marks.", "Barriers have no measured values. Other dopants weren't checked, nor the effects of vacancies.", "VASP's r²SCAN+rVV10 differs by 1% on 6 barriers (of 228 meV per formula unit on average).", "In undoped crystals, on 24 barriers (of 409 meV per formula unit on average), the differences from the RPA are 3% for r²SCAN+rVV10, 4% for r²SCAN, 8% for PBEsol, 4% for LDA and 2% for HSE06.", "The free path is searched twice, the second time harder, and the lower sound one is kept. ", "Our DFT code warns that the Berry phases' mesh is coarse, but 2×2×4 k-points changed 7 polarisations by 0.2% at most.", "Another quasi-random arrangement of the dopants changed 12 uniform barriers by 4% on average, and 19 meV per formula unit at most."], "doubts": ["Some of these results are doubtful; see the notes after them."], "starting_state": {"r²SCAN+rVV10": {"a_A": 3.345, "c_A": 4.781, "c_over_a": 1.43, "mean_u": 0.4238, "least_and_most_buckling_of_a_column_A": [0.01, 0.51], "volume_per_cation_site_A3": 23.16, "by_element": {"Al": {"coordination": 4.0, "bond_A": 1.905, "bader_charge_e": 2.5}, "Sc": {"coordination": 4.2, "bond_A": 2.094, "bader_charge_e": 1.89}, "Ti": {"coordination": 4.0, "bond_A": 1.949, "bader_charge_e": 2.04}, "N": {"coordination": 3.7, "bond_A": 1.956, "bader_charge_e": -2.13}}}, "gap_eV": {"r²SCAN+rVV10": 2.45, "HSE06": 3.27}}, "uniform_reversal": {"by the layered hexagonal structure": {"motion": "Each buckled layer flattens, and buckles the other way.", "barrier_meV_per_formula_unit": {"r²SCAN+rVV10": 17.2, "r²SCAN": 23.8, "HSE06": 16.3}, "polarisation_uC_per_cm2": {"r²SCAN+rVV10": 78.8, "r²SCAN": 82.0}, "steepest_slope_as_a_field_there_and_back_MV_per_cm": {"r²SCAN+rVV10": [4.4, 3.7], "r²SCAN": [5.5, 4.7]}, "reversed_state's_energy_meV_per_formula_unit": {"r²SCAN+rVV10": 3.0, "r²SCAN": 3.3}, "r²SCAN+rVV10": {"anions'_mean_travel_against_the_cations_A": 0.73, "effective_charge_of_an_anion_over_that_travel_e": -3.12, "images": {"charge_switched_uC_per_cm2": [0.0, 5.5, 12.7, 21.4, 32.3, 43.1, 68.6, 98.7, 117.8, 132.1, 142.7, 150.9, 157.6], "energy_meV_per_formula_unit": [0.0, 1.6, 5.8, 11.0, 15.5, 16.9, 12.5, 13.9, 16.4, 13.8, 9.0, 4.8, 3.0], "largest_force_left_eV_per_A": 0.05}}, "top": {"r²SCAN+rVV10": {"a_A": 3.433, "c_A": 4.41, "c_over_a": 1.285, "mean_u": 0.467, "least_and_most_buckling_of_a_column_A": [-0.01, 0.2], "volume_per_cation_site_A3": 22.51, "by_element": {"Al": {"coordination": 4.1, "bond_A": 1.941, "bader_charge_e": 2.51}, "Sc": {"coordination": 4.6, "bond_A": 2.109, "bader_charge_e": 1.88}, "Ti": {"coordination": 4.3, "bond_A": 1.97, "bader_charge_e": 2.04}, "N": {"coordination": 4.0, "bond_A": 1.992, "bader_charge_e": -2.14}}}, "gap_eV": {"r²SCAN+rVV10": 1.74, "HSE06": 2.55}}}}, "lowest_free_path_found": {"search": "PET-MAD relaxed 10 paths, towards 1 reversed state. The one that was kept, by its r²SCAN+rVV10 top, began as the route by the layered hexagonal structure, taken as a moving front. It has 3 high summits in PET-MAD, of which r²SCAN+rVV10 refined 1.", "barrier_meV_per_formula_unit": {"r²SCAN+rVV10": 11.4, "r²SCAN": 18.6, "HSE06": 10.7}, "r²SCAN+rVV10": {"barrier_eV_per_cell": 0.55, "barrier_over_the_lowest_uniform_one": 0.66, "columns_at_the_top": {"under a fifth of the way": 0, "on their way": 23, "over four fifths of the way": 1}}, "top": {"r²SCAN+rVV10": {"a_A": 3.444, "c_A": 4.371, "c_over_a": 1.269, "mean_u": 0.4766, "least_and_most_buckling_of_a_column_A": [-0.04, 0.24], "volume_per_cation_site_A3": 22.45, "by_element": {"Al": {"coordination": 4.2, "bond_A": 1.948, "bader_charge_e": 2.51}, "Sc": {"coordination": 4.7, "bond_A": 2.116, "bader_charge_e": 1.88}, "Ti": {"coordination": 4.4, "bond_A": 1.974, "bader_charge_e": 2.04}, "N": {"coordination": 4.1, "bond_A": 1.999, "bader_charge_e": -2.14}}}, "gap_eV": {"r²SCAN+rVV10": 1.55, "HSE06": 2.37}}}, "changes": {"from": "AlN with Sc on 33.3% of the cation sites, stress-free", "the barrier to uniform reversal by the layered hexagonal structure, in meV per formula unit": {"r²SCAN+rVV10": -64.6, "r²SCAN": -67.4, "HSE06": -64.0, "methods_agree_on_the_sign": "yes among these, but the wurtzite phase isn't kept in PBEsol and LDA"}, "the barrier on the lowest free path found, in meV per formula unit": {"r²SCAN+rVV10": -48.6, "r²SCAN": -39.5, "HSE06": -46.2, "methods_agree_on_the_sign": "yes among these, but the wurtzite phase isn't kept in PBEsol and LDA"}, "the polarisation that reverses by the layered hexagonal structure, in μC/cm²": {"r²SCAN+rVV10": -31.7, "r²SCAN": -29.3, "methods_agree_on_the_sign": "yes among these, but the wurtzite phase isn't kept in PBEsol and LDA"}}, "r²SCAN+rVV10_structure_at_the_top_by_the_layered_hexagonal_structure": {"cell_A": [[10.3, 0.0, 0.0], [0.0, 11.894, 0.0], [0.0, 0.0, 8.821]], "fractional_positions": {"Al": "0.9979 0.0104 0.9935; 0.1653 0.2438 0.9999; 0.9943 0.1606 0.2408; 0.9956 0.0061 0.4906; 0.9946 0.1640 0.7432; 0.1571 0.9250 0.2384; 0.1633 0.9290 0.7467; 0.3384 0.1648 0.2457; 0.5039 0.4116 0.2505; 0.5119 0.2470 0.4887; 0.3342 0.4961 0.9960; 0.4991 0.7473 0.9839; 0.5093 0.9182 0.2463; 0.5062 0.7496 0.4981; 0.5071 0.9129 0.7370; 0.8357 0.2472 0.9953; 0.6707 0.1619 0.2442; 0.6696 0.0004 0.4960; 0.8268 0.2407 0.4894; 0.6731 0.1633 0.7404; 0.8343 0.9245 0.2476; 0.6673 0.5000 0.4967; 0.6666 0.6713 0.7409; 0.8358 0.9267 0.7325", "Sc": "0.1605 0.4117 0.2397; 0.9972 0.5025 0.9733; 0.1584 0.7570 0.9732; 0.1516 0.7582 0.5013; 0.3364 0.9974 0.9910; 0.5052 0.2518 0.9916; 0.3377 0.9930 0.4846; 0.3366 0.1662 0.7333; 0.5026 0.4165 0.7262; 0.3336 0.6741 0.2341; 0.3328 0.4978 0.4782; 0.3339 0.6691 0.7357; 0.6711 0.9990 0.9833; 0.8355 0.4138 0.2562; 0.8354 0.7593 0.9678; 0.6652 0.6701 0.2332", "Ti": "0.1625 0.2398 0.4789; 0.1598 0.4043 0.7303; 0.9935 0.6737 0.2344; 0.8353 0.4078 0.7169; 0.6641 0.4974 0.9846; 0.8282 0.7554 0.5014", "N": "0.9936 0.0037 0.2213; 0.1645 0.2303 0.2283; 0.9884 0.1650 0.4671; 0.1713 0.3929 0.4742; 0.0006 0.0067 0.7172; 0.1528 0.2402 0.7112; 0.0004 0.1721 0.9721; 0.1791 0.4038 0.9684; 0.9986 0.5083 0.2128; 0.1570 0.7631 0.2246; 0.9780 0.6839 0.4559; 0.1528 0.9328 0.4623; 0.9980 0.4687 0.7351; 0.1801 0.7749 0.7306; 0.9946 0.6701 0.0007; 0.1538 0.9343 0.9776; 0.3426 0.0011 0.2297; 0.5048 0.2478 0.2323; 0.3425 0.1735 0.4710; 0.5124 0.4113 0.4732; 0.3385 0.9927 0.7237; 0.5174 0.2436 0.7157; 0.3265 0.1725 0.9747; 0.4979 0.4252 0.9692; 0.3434 0.4907 0.2239; 0.5013 0.7642 0.2136; 0.3423 0.6753 0.4750; 0.5191 0.9082 0.4751; 0.3211 0.4909 0.7174; 0.5111 0.7528 0.7228; 0.3399 0.6575 0.9770; 0.5040 0.9036 0.9623; 0.6688 0.0010 0.2271; 0.8341 0.2376 0.2216; 0.6676 0.1604 0.4693; 0.8052 0.3983 0.4874; 0.6674 0.0037 0.7179; 0.8345 0.2385 0.7182; 0.6792 0.1711 0.9699; 0.8193 0.4060 0.9645; 0.6577 0.4928 0.2137; 0.8303 0.7675 0.2202; 0.6623 0.6604 0.4751; 0.8348 0.9276 0.4763; 0.6751 0.5108 0.7242; 0.8075 0.7694 0.7178; 0.6581 0.6613 0.9689; 0.8482 0.9313 0.9600"}}, "notes_on_the_results": {"doubts": ["In PBEsol, the wurtzite phase flattened into the non-polar layered structure. It ended with a mean buckling of 0.0 Å, 24 columns flat, and its atoms 0.14 Å rms sideways from their sites.", "In LDA, the wurtzite phase flattened into the non-polar layered structure. It ended with a mean buckling of 0.0 Å, 24 columns flat, and its atoms 0.14 Å rms sideways from their sites.", "The free path's top lies at 0.07 eV a cell in PET-MAD and 0.53 in r²SCAN+rVV10, where an atom has moved 0.17 Å from the path. So the search is a poor guide here, and it wasn't tested that this saddle still joins the two states."]}, "run_times": ["one route's r²SCAN+rVV10 relaxations and elastic bands in our DFT code, with starts and steps from PET-MAD (94 atoms): 861 s on 4 vCPUs (AMD EPYC).", "a search for paths with PET-MAD, and its r²SCAN+rVV10 saddles in our DFT code (94 atoms): 2,109 s on 8 vCPUs (AMD EPYC).", "a search for paths with PET-MAD, and its r²SCAN+rVV10 saddles in our DFT code (94 atoms): 3,134 s on 16 vCPUs (AMD EPYC).", "r²SCAN+rVV10 single points in our DFT code, with a search for lower electronic states and Bader charges (94 atoms): 315 s on 16 vCPUs (AMD EPYC).", "the phases, bands and saddle relaxed again in r²SCAN, in our DFT code, with steps from PET-MAD (94 atoms): 1,020 s on 8 vCPUs (AMD EPYC).", "r²SCAN single points in our DFT code, with a search for lower electronic states (94 atoms): 348 s on 16 vCPUs (AMD EPYC).", "the phases, bands and saddle relaxed again in PBEsol, in our DFT code, with steps from PET-MAD (94 atoms): 139 s on 8 vCPUs (AMD EPYC).", "PBEsol single points in our DFT code, with a search for lower electronic states (94 atoms): 98 s on 16 vCPUs (AMD EPYC).", "the phases, bands and saddle relaxed again in LDA, in our DFT code, with steps from PET-MAD (94 atoms): 363 s on 8 vCPUs (AMD EPYC).", "LDA single points in our DFT code, with a search for lower electronic states (94 atoms): 58 s on 16 vCPUs (AMD EPYC).", "HSE06 single points in our DFT code, with a search for lower electronic states (94 atoms): 53 s on one H200.", "r²SCAN+rVV10 single points in our DFT code, with a search for lower electronic states and Berry phases (94 atoms): 344 s on 8 vCPUs (AMD EPYC).", "r²SCAN single points in our DFT code, with a search for lower electronic states and Berry phases (94 atoms): 174 s on 16 vCPUs (AMD EPYC)."]}